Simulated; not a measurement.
{"material": "amorphous Sc₀.₉Hf₀.₁O₁.₅₅ on monolayer MoS₂", "family": "amorphous insulators on monolayer channels", "design": {"channel": "MoS2", "host": "Sc", "guest": "Hf", "share": 0.1, "nitrogen": 0}, "what": "one periodic stack of amorphous Sc₀.₉Hf₀.₁O₁.₅₅ and monolayer MoS₂, with two interfaces", "formula": "Hf5Mo12Sc42H8O77S24", "method": "A stack is periodic, with one perfect trigonal prismatic sheet of 12 formula units between the two faces of a film of the insulator. The film was melted and quenched alone by the learned potential PET-MAD, with every mass set to 25 u, and four hydrogens on each face, which extra anions balance (two H₂O in an oxide). Restraints kept it within 21 Å, the anions apart, and each hydrogen on an anion near its face. That potential, with D3's dispersion, laid the sheet on the film and set the stack's height. Then r²SCAN+rVV10 relaxed its atoms for up to about eight steps at Γ, and r²SCAN at one other k-point lined up the sheet and the film's middle by the potentials at their atoms. The insulator's edges are medians over 6 cells of the glass alone, which PET-MAD quenched and r²SCAN relaxed. They are from PBE0 with 1/ε∞ of exact exchange, in one snapshot of PET-MAD's zero-point and 300 K vibrations. The sheet is cut from the 2H crystal, as r²SCAN+rVV10 relaxes that. Its edges are the free sheet's in HSE06, each moved as spin–orbit coupling moves r²SCAN's. The code is our DFT code, but for the crystal, the spin–orbit shifts and the glass's ε∞, which are VASP's.", "check_against_measurements": {"summary": "This method failed its check, against 20 barriers for holes by photoemission on MoS₂ and WS₂ of one or more layers. A change of insulator was 1.31 eV off (root mean square), where 0.5 was allowed and predicting no change gives 1.28. The values were 1.0 eV off, and the worst, one each of TiO₂ and ZnO, 2.5 eV. Three changes of channel on silica were 0.95 eV off, against 0.57. Six conduction edges by internal photoemission were from 0.4 eV too low to 1.4 eV too high. These figures are from before hydrogen was tethered to the anions in the melt. The channel's gap, which the barrier for electrons subtracts, is unchecked, as are the density, the permittivity and the bonds.", "properties": {}}, "caveats": ["The barriers rest on the dipoles of the film's faces, which the potential and the assumed amount of hydrogen set, and the standard errors leave that out. The potential feels no long-range field, and nothing keeps a film unpolarised. So a stack's barriers are for the film's middle, between faces whose own can differ by 2 eV. An insulator that is grown on a sheet may meet it quite differently, and its screening of the sheet's gap isn't included.", "A stack has a gap if r²SCAN gives it over 0.3 eV at its one k-point. The others are averaged in, and the mean is unsound if they are the majority.", "By our own rule, a cell is partly crystallised if its cations' strongest Bragg peak is over half a perfect crystal's. Glassy ones have 0.15 to 0.4 of it, and some lie between.", "The hybrid's gaps of these glasses can miss those of real films by about 2 eV either way. Silica's is 9.9 eV against a measured 8.9 (Afanas'ev and Stesmans, 2000).", "The quick quench leaves defects in some films, such as molecules of water, or silicon with under four anions."], "this_stack": {"electron_barrier_ev": 3.062, "hole_barrier_ev": 0.697, "r2scan_gap_at_one_k_point_ev": 1.826}, "mean_of_all_stacks": {"electron_barrier_ev": 2.946, "hole_barrier_ev": 0.813, "percent_with_a_gap": 100.0}, "partly_crystallised": false, "strongest_bragg_peak_of_the_cations": 0.315, "closest_pair_across_without_hydrogen": {"atoms": "S–O", "angstrom": 2.95}, "hydrogens_on_no_anion": 0, "oxygens_with_two_or_more_hydrogens": 0, "quench_ps": 14.1, "structure_from_learned_potential": {"lattice_angstrom": [[11.0, 0.0, 0.0], [-5.5, 9.526, 0.0], [0.0, 0.0, 23.544]], "sites_fractional": [["Mo", 0.1567, 0.6791, 0.0687], ["S", 0.8233, 0.3466, 0.0027], ["S", 0.8262, 0.3457, 0.1353], ["Mo", 0.3224, 0.0113, 0.0688], ["S", 0.9898, 0.6792, 0.0033], ["S", 0.9915, 0.6806, 0.1359], ["Mo", 0.1539, 0.1766, 0.0659], ["S", 0.8236, 0.8452, 0.0029], ["S", 0.8247, 0.8475, 0.135], ["Mo", 0.3235, 0.5168, 0.0664], ["S", 0.9884, 0.1785, 0.0009], ["S", 0.9924, 0.1809, 0.1336], ["Mo", 0.491, 0.8468, 0.0692], ["S", 0.1557, 0.5143, 0.0012], ["S", 0.1572, 0.5124, 0.1337], ["Mo", 0.4918, 0.3457, 0.0678], ["S", 0.1559, 0.0093, 0.0015], ["S", 0.1565, 0.0153, 0.1341], ["Mo", 0.6568, 0.6808, 0.0699], ["S", 0.3262, 0.348, 0.0009], ["S", 0.3201, 0.3468, 0.1288], ["Mo", 0.8243, 0.0133, 0.0683], ["S", 0.4929, 0.6835, 0.0024], ["S", 0.4879, 0.6789, 0.135], ["Mo", 0.6586, 0.1791, 0.0692], ["S", 0.3241, 0.8456, 0.0027], ["S", 0.3234, 0.8452, 0.1349], ["Mo", 0.8256, 0.5128, 0.0702], ["S", 0.4905, 0.1763, 0.0036], ["S", 0.4907, 0.1801, 0.1346], ["Mo", 0.9906, 0.8462, 0.069], ["S", 0.6609, 0.5155, 0.0051], ["S", 0.6556, 0.5115, 0.1355], ["Mo", 0.9908, 0.346, 0.0676], ["S", 0.657, 0.0127, 0.0029], ["S", 0.6586, 0.0134, 0.135], ["Hf", 0.4602, 0.9865, 0.317], ["O", 0.1288, 0.1198, 0.7641], ["O", 0.2619, 0.8583, 0.4658], ["O", 0.4796, 0.3984, 0.7997], ["Hf", 0.6611, 0.3869, 0.8132], ["O", 0.7464, 0.2802, 0.6244], ["Sc", 0.9979, 0.9192, 0.7434], ["O", 0.3841, 0.2488, 0.6938], ["O", 0.6433, 0.8821, 0.469], ["Sc", 0.1299, 0.6585, 0.508], ["O", 0.8323, 0.9381, 0.2716], ["Sc", 0.0171, 0.0875, 0.6135], ["O", 0.0146, 0.6645, 0.3723], ["O", 0.7871, 0.679, 0.462], ["O", 0.5452, 0.418, 0.4475], ["Sc", 0.6114, 0.8145, 0.714], ["O", 0.1386, 0.6404, 0.6666], ["O", 0.3797, 0.1484, 0.5821], ["Sc", 0.1541, 0.5843, 0.3512], ["O", 0.16, 0.2831, 0.6252], ["Hf", 0.1598, 0.8694, 0.3909], ["Sc", 0.5905, 0.4291, 0.2858], ["O", 0.8265, 0.3601, 0.8404], ["O", 0.4463, 0.447, 0.5631], ["O", 0.7863, 0.7974, 0.724], ["O", 0.3293, 0.0076, 0.2542], ["O", 0.3876, 0.3254, 0.2455], ["Sc", 0.3054, 0.5204, 0.5395], ["Sc", 0.6007, 0.3064, 0.6687], ["Sc", 0.0464, 0.2919, 0.3183], ["Hf", 0.7572, 0.4873, 0.446], ["Sc", 0.3367, 0.1919, 0.7808], ["O", 0.046, 0.2873, 0.8475], ["O", 0.772, 0.5969, 0.8015], ["O", 0.9345, 0.4984, 0.4784], ["O", 0.3113, 0.5136, 0.874], ["O", 0.5352, 0.9834, 0.3952], ["O", 0.2221, 0.4187, 0.3708], ["O", 0.0511, 0.8847, 0.3202], ["O", 0.5868, 0.3625, 0.8973], ["O", 0.9946, 0.3373, 0.7146], ["O", 0.6077, 0.6258, 0.8907], ["O", 0.2738, 0.8818, 0.6146], ["Sc", 0.676, 0.897, 0.5581], ["O", 0.5534, 0.7162, 0.7889], ["Sc", 0.2759, 0.144, 0.2941], ["O", 0.179, 0.3556, 0.4853], ["O", 0.3195, 0.0564, 0.3625], ["Sc", 0.7862, 0.6063, 0.7123], ["O", 0.8414, 0.216, 0.286], ["Sc", 0.301, 0.0519, 0.6594], ["O", 0.7016, 0.2861, 0.4125], ["O", 0.7177, 0.5067, 0.3625], ["O", 0.4168, 0.8748, 0.832], ["Sc", 0.4851, 0.2307, 0.3996], ["O", 0.1939, 0.5961, 0.437], ["O", 0.6629, 0.0099, 0.7307], ["Sc", 0.6733, 0.0806, 0.6456], ["O", 0.1046, 0.1533, 0.2968], ["Sc", 0.4635, 0.2895, 0.5198], ["Sc", 0.7798, 0.3423, 0.3278], ["O", 0.5665, 0.5967, 0.271], ["O", 0.0375, 0.7577, 0.5452], ["O", 0.0665, 0.4754, 0.5659], ["O", 0.9222, 0.9187, 0.8262], ["O", 0.9865, 0.1633, 0.3985], ["Sc", 0.6829, 0.5742, 0.5831], ["Sc", 0.3477, 0.7468, 0.6337], ["O", 0.7713, 0.7947, 0.3594], ["Sc", 0.7319, 0.7437, 0.8235], ["O", 0.4418, 0.6043, 0.4707], ["Sc", 0.1007, 0.4339, 0.649], ["O", 0.1855, 0.4901, 0.2789], ["Sc", 0.361, 0.4907, 0.3032], ["O", 0.3201, 0.5483, 0.635], ["O", 0.5658, 0.2166, 0.3125], ["O", 0.5625, 0.8358, 0.6322], ["O", 0.4916, 0.1392, 0.4789], ["O", 0.8487, 0.2291, 0.4967], ["O", 0.2757, 0.9655, 0.7454], ["O", 0.4795, 0.6801, 0.3643], ["O", 0.0395, 0.9406, 0.4311], ["O", 0.001, 0.7399, 0.7246], ["O", 0.6899, 0.4198, 0.5344], ["Hf", 0.4808, 0.9955, 0.7637], ["Sc", 0.9347, 0.8367, 0.5087], ["Sc", 0.1016, 0.143, 0.4635], ["O", 0.5916, 0.5001, 0.6602], ["Sc", 0.3556, 0.4159, 0.4269], ["Sc", 0.4016, 0.7716, 0.43], ["Sc", 0.6539, 0.0988, 0.4634], ["O", 0.7999, 0.499, 0.2695], ["O", 0.4141, 0.3468, 0.3468], ["O", 0.2721, 0.2069, 0.8631], ["Sc", 0.4229, 0.4097, 0.8777], ["O", 0.3049, 0.2169, 0.4552], ["Sc", 0.3707, 0.6837, 0.819], ["O", 0.8488, 0.6025, 0.6298], ["Sc", 0.1796, 0.738, 0.7434], ["Sc", 0.0481, 0.7541, 0.6319], ["O", 0.0182, 0.038, 0.5337], ["Sc", 0.0011, 0.389, 0.7926], ["Sc", 0.3715, 0.3948, 0.6437], ["O", 0.2934, 0.7989, 0.3515], ["O", 0.5175, 0.1776, 0.7973], ["O", 0.5063, 0.0926, 0.6786], ["Sc", 0.0147, 0.3649, 0.4455], ["Sc", 0.8763, 0.676, 0.321], ["O", 0.7629, 0.7743, 0.5621], ["Sc", 0.3806, 0.9804, 0.5386], ["O", 0.388, 0.7872, 0.7237], ["O", 0.8227, 0.0494, 0.611], ["O", 0.9699, 0.4015, 0.3644], ["O", 0.0766, 0.9611, 0.6546], ["Sc", 0.9533, 0.9856, 0.3471], ["O", 0.3273, 0.7176, 0.5434], ["O", 0.7266, 0.399, 0.7312], ["O", 0.5503, 0.9079, 0.2729], ["Sc", 0.6309, 0.7912, 0.2986], ["Sc", 0.0694, 0.126, 0.8435], ["O", 0.5779, 0.0185, 0.5515], ["O", 0.1609, 0.5919, 0.7959], ["Sc", 0.6385, 0.7177, 0.4295], ["Sc", 0.8523, 0.3695, 0.5525], ["H", 0.3048, 0.9587, 0.2184], ["H", 0.7809, 0.1313, 0.2652], ["H", 0.3737, 0.3284, 0.205], ["H", 0.8716, 0.9886, 0.2369], ["H", 0.8354, 0.3373, 0.879], ["H", 0.6605, 0.6191, 0.9221], ["H", 0.211, 0.4418, 0.8704], ["H", 0.5591, 0.2745, 0.916]]}, "structure_after_r2scan": {"lattice_angstrom": [[11.0, 0.0, 0.0], [-5.5, 9.526, 0.0], [0.0, 0.0, 23.544]], "sites_fractional": [["Mo", 0.1244, 0.6797, 0.0703], ["S", 0.7923, 0.3476, 0.0044], ["S", 0.7933, 0.3462, 0.1375], ["Mo", 0.2911, 0.0128, 0.0706], ["S", 0.9572, 0.6796, 0.0045], ["S", 0.9592, 0.6805, 0.1377], ["Mo", 0.1238, 0.1787, 0.0686], ["S", 0.7905, 0.8454, 0.0049], ["S", 0.7916, 0.847, 0.1376], ["Mo", 0.2916, 0.5162, 0.069], ["S", 0.9565, 0.1787, 0.0032], ["S", 0.9598, 0.1802, 0.1363], ["Mo", 0.4588, 0.8474, 0.071], ["S", 0.1242, 0.5145, 0.003], ["S", 0.1253, 0.5137, 0.1364], ["Mo", 0.4589, 0.3466, 0.07], ["S", 0.1237, 0.0106, 0.0036], ["S", 0.1252, 0.015, 0.1367], ["Mo", 0.6241, 0.6802, 0.072], ["S", 0.2936, 0.3484, 0.0026], ["S", 0.2879, 0.3477, 0.133], ["Mo", 0.7914, 0.0133, 0.0707], ["S", 0.4607, 0.6831, 0.0042], ["S", 0.4559, 0.6796, 0.1375], ["Mo", 0.6261, 0.1802, 0.0707], ["S", 0.292, 0.8466, 0.0043], ["S", 0.2907, 0.846, 0.1368], ["Mo", 0.7926, 0.5133, 0.0716], ["S", 0.4579, 0.1782, 0.0047], ["S", 0.4589, 0.1797, 0.1365], ["Mo", 0.9579, 0.8463, 0.071], ["S", 0.6274, 0.5157, 0.0064], ["S", 0.6243, 0.5115, 0.1379], ["Mo", 0.9591, 0.3469, 0.0701], ["S", 0.6251, 0.0134, 0.0043], ["S", 0.6258, 0.0142, 0.1375], ["Hf", 0.4656, 0.9822, 0.3203], ["O", 0.1305, 0.1113, 0.7636], ["O", 0.2678, 0.8648, 0.4673], ["O", 0.4789, 0.3866, 0.7984], ["Hf", 0.6604, 0.3759, 0.8094], ["O", 0.7497, 0.2755, 0.6194], ["Sc", 0.0024, 0.9095, 0.7414], ["O", 0.3906, 0.2479, 0.6934], ["O", 0.7463, 0.8938, 0.4759], ["Sc", 0.1285, 0.6604, 0.5074], ["O", 0.8376, 0.9456, 0.2769], ["Sc", 0.032, 0.0941, 0.6168], ["O", 0.0023, 0.6633, 0.3842], ["O", 0.7996, 0.6773, 0.4702], ["O", 0.568, 0.4396, 0.4454], ["Sc", 0.6176, 0.8146, 0.7068], ["O", 0.1523, 0.6508, 0.663], ["O", 0.431, 0.1749, 0.5868], ["Sc", 0.1765, 0.5899, 0.3518], ["O", 0.1715, 0.2902, 0.6312], ["Hf", 0.1651, 0.8713, 0.392], ["Sc", 0.6033, 0.4326, 0.2826], ["O", 0.8337, 0.3601, 0.8383], ["O", 0.4546, 0.4506, 0.5632], ["O", 0.7901, 0.7882, 0.7231], ["O", 0.3386, 0.01, 0.2543], ["O", 0.3987, 0.323, 0.2438], ["Sc", 0.3113, 0.5177, 0.5418], ["Sc", 0.5988, 0.2977, 0.6579], ["Sc", 0.0585, 0.2965, 0.3169], ["Hf", 0.7852, 0.5013, 0.4415], ["Sc", 0.3377, 0.1801, 0.779], ["O", 0.0389, 0.2713, 0.8422], ["O", 0.7684, 0.5852, 0.7987], ["O", 0.9488, 0.4922, 0.4779], ["O", 0.2994, 0.4919, 0.8712], ["O", 0.5438, 0.96, 0.3969], ["O", 0.2289, 0.4204, 0.3713], ["O", 0.06, 0.8845, 0.3206], ["O", 0.5921, 0.3634, 0.8969], ["O", 0.9565, 0.3041, 0.7069], ["O", 0.5959, 0.6234, 0.8844], ["O", 0.2888, 0.8931, 0.6077], ["Sc", 0.7042, 0.9179, 0.5614], ["O", 0.5458, 0.6996, 0.779], ["Sc", 0.2902, 0.1479, 0.2969], ["O", 0.1906, 0.368, 0.484], ["O", 0.3325, 0.0628, 0.3673], ["Sc", 0.7929, 0.5953, 0.7096], ["O", 0.8505, 0.215, 0.2857], ["Sc", 0.3178, 0.0532, 0.6583], ["O", 0.7168, 0.2916, 0.4104], ["O", 0.7239, 0.502, 0.3593], ["O", 0.3632, 0.8302, 0.8179], ["Sc", 0.4998, 0.2484, 0.3982], ["O", 0.2104, 0.6094, 0.4366], ["O", 0.677, 0.0037, 0.7422], ["Sc", 0.7666, 0.1528, 0.6767], ["O", 0.1176, 0.1552, 0.2999], ["Sc", 0.4876, 0.3089, 0.5183], ["Sc", 0.7905, 0.3444, 0.3253], ["O", 0.5799, 0.5996, 0.2673], ["O", 0.0386, 0.7644, 0.5427], ["O", 0.07, 0.4706, 0.5704], ["O", 0.9218, 0.9066, 0.8245], ["O", 0.9965, 0.1729, 0.3989], ["Sc", 0.7097, 0.5896, 0.58], ["Sc", 0.3621, 0.7559, 0.6283], ["O", 0.7855, 0.7878, 0.3598], ["Sc", 0.7282, 0.7348, 0.8157], ["O", 0.4629, 0.6251, 0.476], ["Sc", 0.1114, 0.4438, 0.6502], ["O", 0.2005, 0.4917, 0.2779], ["Sc", 0.3749, 0.4916, 0.3029], ["O", 0.3271, 0.552, 0.635], ["O", 0.5733, 0.2144, 0.3127], ["O", 0.5694, 0.8193, 0.6245], ["O", 0.5099, 0.154, 0.4772], ["O", 0.8534, 0.2222, 0.497], ["O", 0.2843, 0.9677, 0.7407], ["O", 0.488, 0.6543, 0.3647], ["O", 0.0531, 0.9554, 0.4306], ["O", 0.0105, 0.7339, 0.7257], ["O", 0.7089, 0.429, 0.5305], ["Hf", 0.486, 0.9893, 0.7614], ["Sc", 0.9352, 0.8578, 0.5082], ["Sc", 0.122, 0.1574, 0.4632], ["O", 0.6069, 0.502, 0.6566], ["Sc", 0.3763, 0.4416, 0.4256], ["Sc", 0.4093, 0.778, 0.4524], ["Sc", 0.6659, 0.105, 0.4564], ["O", 0.8112, 0.5022, 0.2671], ["O", 0.4252, 0.3508, 0.3449], ["O", 0.2711, 0.1972, 0.8627], ["Sc", 0.4218, 0.3982, 0.8758], ["O", 0.3273, 0.2397, 0.4555], ["Sc", 0.3649, 0.6544, 0.8134], ["O", 0.8635, 0.598, 0.6287], ["Sc", 0.1958, 0.7384, 0.7431], ["Sc", 0.0588, 0.7606, 0.6287], ["O", 0.0468, 0.0612, 0.5366], ["Sc", 0.9944, 0.3702, 0.7875], ["Sc", 0.3872, 0.4045, 0.645], ["O", 0.2821, 0.8027, 0.3438], ["O", 0.5175, 0.163, 0.8027], ["O", 0.5325, 0.0977, 0.6841], ["Sc", 0.0206, 0.3602, 0.4423], ["Sc", 0.8857, 0.679, 0.3221], ["O", 0.7953, 0.797, 0.5747], ["Sc", 0.3945, 0.9952, 0.5331], ["O", 0.4048, 0.7993, 0.7133], ["O", 0.836, 0.0617, 0.6227], ["O", 0.9846, 0.4133, 0.3614], ["O", 0.0911, 0.9633, 0.6549], ["Sc", 0.9634, 0.9891, 0.3503], ["O", 0.319, 0.7059, 0.5399], ["O", 0.7225, 0.382, 0.7276], ["O", 0.5534, 0.9005, 0.2763], ["Sc", 0.6371, 0.7858, 0.3023], ["Sc", 0.0678, 0.1115, 0.8419], ["O", 0.5491, 0.9534, 0.5184], ["O", 0.1688, 0.5564, 0.7766], ["Sc", 0.6606, 0.7188, 0.4325], ["Sc", 0.8599, 0.3675, 0.5506], ["H", 0.2606, 0.9226, 0.2415], ["H", 0.7855, 0.1213, 0.2724], ["H", 0.3793, 0.3208, 0.2038], ["H", 0.8749, 0.003, 0.2436], ["H", 0.8408, 0.3335, 0.8766], ["H", 0.6509, 0.6202, 0.9158], ["H", 0.2002, 0.417, 0.8652], ["H", 0.5621, 0.2738, 0.9144]]}, "definitions": "The barrier for holes is the channel's valence edge less the insulator's, and that for electrons is the insulator's conduction edge less the channel's. By our own rule, the glass's valence edge passes over one filled level for every 20 anions, which in oxides usually puts it 0.2 to 0.7 eV under the highest, and with nitrogen can put it further. Its conduction edge passes over up to as many empty levels that are spread over fewer than ten atoms.", "run_times": ["r²SCAN and HSE06 on the channel in our DFT code, 2 runs (3 to 12 atoms): 8 to 30 s each on 16 vCPUs (AMD EPYC, Intel Xeon).", "melt, quench and vibrations of the glass with PET-MAD, 6 runs (102 atoms): 848 to 882 s each on 4 vCPUs (Intel Xeon).", "r²SCAN relaxation of the glass in our DFT code, 6 runs (102 atoms): 96 to 300 s each on 16 vCPUs (AMD EPYC, Intel Xeon).", "levels of the glass in our DFT code, once with HSE06 and twice with dielectric-dependent PBE0, 6 runs (102 atoms): 408 to 604 s each on 16 vCPUs (AMD EPYC, Intel Xeon).", "melt and quench of the film with PET-MAD, 16 runs (132 atoms): 2,021 to 2,594 s each on 4 vCPUs (AMD EPYC).", "relaxation of the sheet on the film with PET-MAD and D3, 16 runs (168 atoms): 514 to 681 s each on 4 vCPUs (AMD EPYC).", "r²SCAN+rVV10 relaxation of the stack in our DFT code, 16 runs (168 atoms): 72 to 140 s each on 16 vCPUs (AMD EPYC, Intel Xeon)."]}